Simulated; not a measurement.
{"formula": "YbCuAl", "space_group": "P-62m", "property": "electric field gradients and quadrupole couplings", "method": {"name": "r²SCAN", "program": "dft", "known_error": "In our tests on 74 crystals, 83 quadrupole couplings of various elements lay typically 10% from the measured ones, and within 25% four times in five, though small ones can be far off."}, "notes": ["The gradients are for atoms at rest. Vzz is the tensor's principal value of largest size. A coupling is the size of eQVzz/h, for the isotope's tabulated quadrupole moment Q (Stone, IAEA, INDC(NDS)-0833, 2021). A site's number counts its element's sites in the structure's order.", "Spin–orbit coupling is left out, which can move the gradients at and beside Yb. In our tests it moved some heavy elements' by next to nothing, and Bi's in Bi₂Se₃ by over half.", "The remaining notes are on the crystal's structure and ground state.", "r²SCAN binds trivalent Yb too weakly, by about 0.6 eV for each Yb atom beyond its usual error, and divalent YbCl₂ by 0.4, in our tests against measurement. It also puts Yb's filled 4f levels too high, which narrows the gap of a compound of divalent Yb or closes it."], "caution": "Some of these results are doubtful; see the notes after them.", "values": {"sites": {"Yb": {"Vzz_1e21_V_per_m2": null}, "Cu1": {"Vzz_1e21_V_per_m2": -2.34, "asymmetry": 0.0, "Vzz_axis": "along c", "isotope": "63Cu", "quadrupole_coupling_size_MHz": 12.5, "highest_NQR_line_MHz": 6.24}, "Cu2": {"Vzz_1e21_V_per_m2": 4.98, "asymmetry": 0.0, "Vzz_axis": "along c", "isotope": "63Cu", "quadrupole_coupling_size_MHz": 26.5, "highest_NQR_line_MHz": 13.2}, "Al": {"Vzz_1e21_V_per_m2": -0.4, "asymmetry": 0.7, "isotope": "27Al", "quadrupole_coupling_size_MHz": 1.43, "highest_NQR_line_MHz": 0.397}}}, "structure": {"cell": {"a": 6.935, "c": 4.038}, "sites": [["Yb", "3f", 0.4176, 0, 0], ["Cu", "1a", 0, 0, 0], ["Cu", "2d", "1/3", "2/3", 0.5], ["Al", "3g", 0.767, 0, 0.5]], "relaxed_in": "r²SCAN", "starting_structure": "a calculated one from the Materials Project"}, "ground_state": {"method": "r²SCAN", "program": "dft", "energy_above_hull_meV_per_atom": 1, "magnetic_order": "none"}, "notes_on_the_results": {"notes": ["In 10²¹ V/m², Vzz comes out as +3.54 (asymmetry 0.80) at Yb. That isn't given as a value, since the f shell may be partly filled, and this calculation can't be relied on for which of its orbitals are filled.", "By Löwdin's projections, Cu1's d orbitals hold 9.68 electrons, and dxy + dx²−y² − (dxz + dyz)/2 − dz² is +0.04, with z along the axis of Vzz; Cu2's d orbitals hold 9.70 electrons, and dxy + dx²−y² − (dxz + dyz)/2 − dz² is +0.02, with z along the axis of Vzz. These counts move charge from anions to cations, so they compare only between sites with like neighbours, and to about 0.03 electron. A positive imbalance makes Vzz more positive, but uneven p orbitals, which aren't counted, often outweigh it.", "At Al, a coarser mesh of k-points may change the gradient by up to a quarter, or by 0.04 × 10²¹ V/m² where it is small.", "The remaining notes are on the crystal's structure and ground state.", "Spin–orbit coupling takes the ground state's density of states at the Fermi level from 0.98 to 1.75 per eV per atom. So large a change may come from a sharp peak, and is then unreliable."]}, "run_times": {"this_property": ["r²SCAN single point with electric field gradients (9 atoms, 2,880 k-points): 32 s on 16 vCPUs (AMD EPYC).", "r²SCAN single point with electric field gradients (9 atoms, 1,296 k-points): 73 s on 4 vCPUs (AMD EPYC).", "r²SCAN single point (9 atoms, 637 k-points): 55 s on 4 vCPUs (AMD EPYC).", "Together these used 17 vCPU-minutes."]}}